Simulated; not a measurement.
{"formula": "BaYAgTe2S", "space_group": "Cmcm", "property": "relaxed structure and formation energy", "method": {"name": "r²SCAN+rVV10", "program": "dft", "known_error": "On compounds with a large volume per atom in our tests, it missed measured formation enthalpies by 0.06 eV per atom and volumes by 1.7% on average. Its competing phases and elements may have used any of our builds. Put on one zero, their energies agreed within 0.13 meV per atom in nine of ten, but about one magnetic run in fifty ended in another state."}, "notes": ["A learned potential took the relaxation's first steps, and DFT finished it. No distortion of lower symmetry was looked for, except any that an order of spins or orbitals brings, so the crystal may be unstable against one.", "The values with spin–orbit coupling rest on a further run, with no atom moved. All the others leave it out.", "The hull is built from a list of measured and predicted phases of these elements, in the same method. Most of those were relaxed by a learned potential and then loosely by DFT, which in a few left the potential's cell as it was.", "In our tests the cohesive energies of 22 transition metals missed by 0.4 eV per atom on average, and a compound carries its elements' errors in proportion.", "Our list of phases has no other structure of this formula, so none was compared.", "r²SCAN+rVV10 puts Cu's and Ag's filled d levels too high, so such a compound's gap is typically 0.6 to 1.1 eV too narrow, and can close.", "With spin–orbit coupling a gap in r²SCAN+rVV10 is usually too narrow, so it needn't be nearer the real one than the gap without."], "structure": {"cell": {"a": 4.404, "b": 14.74, "c": 10.723}, "sites": [["Ag", "4c", 0, 0.4791, 0.25], ["Ba", "4c", 0, 0.7298, 0.25], ["Y", "4a", 0, 0, 0], ["Te", "8f", 0, 0.3577, 0.0528], ["S", "4c", 0, 0.0692, 0.25]], "relaxed_in": "r²SCAN+rVV10", "before_relaxation": {"source": "a calculated one from the Open Quantum Materials Database", "space_group": "Cmcm", "cell": {"a": 4.405, "b": 14.968, "c": 10.821}, "sites": [["Ag", "4c", 0, 0.4779, 0.25], ["Ba", "4c", 0, 0.7288, 0.25], ["Y", "4a", 0, 0, 0], ["Te", "8f", 0, 0.3579, 0.0524], ["S", "4c", 0, 0.0691, 0.25]]}}, "values": {"formation_energy_eV_per_atom": -1.633, "energy_above_hull_meV_per_atom": 37, "cohesive_energy_eV_per_atom": 4.6, "band_gap_eV": 1.15, "gap_is_direct": false, "least_direct_gap_eV": 1.66, "density_g_per_cm3": 5.93, "volume_Å3_per_atom": 29.0, "magnetic_order": "none", "formation_energy_with_spin_orbit_eV_per_atom": -1.627, "band_gap_with_spin_orbit_eV": 1.01, "least_direct_gap_with_spin_orbit_eV": 1.51, "dimensions_of_bonding": 3, "is_polar": false, "nearest_neighbours_Å": {"Ag–S": 2.57, "Ag–Te": 2.77, "Y–S": 2.87, "Ba–S": 3.23}, "neighbours": {"Ag": "2 S at 2.57 Å, 2 Te at 2.77 Å and 4 Y at 3.48 Å [AgS₂Te₂ tetrahedron, angles 100 to 118°]", "Ba": "2 S at 3.23 Å and 6 Te (2 at 3.49 and 4 at 3.59 Å)", "Y": "2 S at 2.87 Å, 4 Te at 3.09 Å and 4 Ag at 3.48 Å [YS₂Te₄ octahedron, angles 86 to 94°]", "Te": "1 Ag at 2.77 Å, 2 Y at 3.09 Å and 3 Ba (1 at 3.49 and 2 at 3.59 Å)", "S": "2 Ag at 2.57 Å (118° apart), 2 Y at 2.87 Å and 2 Ba at 3.23 Å"}, "shortest_distances_of_other_pairs_Å": {"Ag–Ba": 3.7}, "lowest_mixture_of_other_formulas": [{"formula": "BaYAgTe3", "space_group": "Cmcm", "share_of_atoms": 0.5, "formation_energy_eV_per_atom": -1.493, "structure_is_from": "the Materials Project"}, {"formula": "BaY2S4", "space_group": "Pnma", "share_of_atoms": 0.292, "formation_energy_eV_per_atom": -2.511, "structure_is_from": "the Materials Project"}, {"formula": "BaAg2Te2", "space_group": "Pnma", "share_of_atoms": 0.208, "formation_energy_eV_per_atom": -0.917, "structure_is_from": "the Materials Project"}], "energy_above_that_mixture_meV_per_atom": 37}, "notes_on_the_results": {"notes": ["Through its 2 Te and 2 S, Ag shares edges with 3 Ba and 4 Y, and corners with 2 Ag (Ag–S–Ag 118°) and 4 Ba. Through its 6 Te and 2 S, Ba shares faces with 2 Ba, edges with 3 Ag, 4 Ba and 6 Y, and corners with 4 Ag and 4 Y. Through its 4 Te and 2 S, Y shares edges with 4 Ag, 6 Ba and 2 Y, and corners with 4 Ba and 2 Y (Y–S–Y 138°).", "The formation energy is relative to fcc Ag, bcc Ba, hcp Y (ferromagnetic in r²SCAN+rVV10, unlike the real metal; the moments lower that metal by about 40 meV per Y atom), trigonal Te and orthorhombic S₈.", "No moments survive from a start with parallel spins.", "The band gap is indirect, from Γ to the zone-boundary point k = (0, 1, 0). The least direct gap lies at a point near k = (0, 0.33, 0). Here k is in the reciprocal axes of the conventional cell."]}, "run_times": {"relaxation_and_ground_state": ["The learned potential PET-MAD, first guess at the structure, which DFT may not use (12 atoms): 12 s on 4 vCPUs (AMD EPYC).", "r²SCAN+rVV10 single point, 3 runs (12 atoms): from 24 s (24 k-points) to 32 s (120 k-points) on 4 vCPUs (AMD EPYC), summing to 88 s.", "r²SCAN+rVV10 relaxation (12 atoms, 45 k-points, 5 steps): 10 s on 16 vCPUs (AMD EPYC).", "r²SCAN+rVV10 single point with band energies (12 atoms, 45 k-points, bands at 52 k-points): 9 s on 16 vCPUs (AMD EPYC).", "r²SCAN+rVV10 single point with band energies, 2 runs (12 atoms, 45 k-points): 22 s (bands at 16 k-points) and 22 s (bands at 8 k-points) on 4 vCPUs (AMD EPYC).", "r²SCAN+rVV10+SOC single point with band energies, 2 runs (12 atoms, 24 k-points): 13 s (bands at 10 k-points) and 17 s (with a search for the band edges over many further k-points) on 16 vCPUs (AMD EPYC).", "Together these used 23 vCPU-minutes."]}}